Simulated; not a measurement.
{"formula": "AlGe", "space_group": "Cm", "property": "optical response and colour of a metal", "method": {"name": "r²SCAN", "program": "dft", "known_error": "In our tests on 21 metals, its reflectance near 633 nm missed the measured one by 4 percentage points in the median, but by 19 to 28 in copper, TiN and AuAl₂, and in an earlier test by 38 in VN."}, "notes": ["The spectrum is that of independent particles, without local fields or spin–orbit coupling. The free electrons' damping isn't calculated, but taken as 0.1 eV. The transitions between bands are smeared by 0.1 eV, and their lifetimes, which would smooth peaks and dips, are left out.", "The lowest plasmon is taken as the first energy at which ε₁ rises through zero with an ε₂ under 2, or under 5 if that zero is sharp. The strongest peak of energy loss can lie far higher. Over 8 eV ε₁ often grazes zero, so the plasmon can be many eV wide, and another zero could have counted. Its energy hasn't been tested against measurement."], "values": {"unscreened_plasma_energy_of_free_electrons_eV": 6.15, "least_unscreened_plasma_energy_over_polarisations_eV": 2.2, "polarisation_of_plasmon_and_onset": "in the direction in which the crystal conducts best", "lowest_plasmon_eV": 15.45, "interband_onset_eV": null, "reflectance_percent": {"450 nm": 57, "550 nm": 55, "633 nm": 55, "650 nm": 54}, "permittivity_at_633_nm": {"ε1": 2.9, "ε2": 21}, "interband_ε2": {"0.5 eV": 30, "0.75 eV": 26, "1 eV": 19, "1.25 eV": 17, "1.5 eV": 13, "2 eV": 20, "3 eV": 20, "5 eV": 7.6}, "colour_CIELAB": {"L*": 79, "a*": 0, "b*": -1, "C*": 1}, "sunlight_absorbed_by_an_opaque_piece_percent": 43, "daylight_through_a_10_nm_film_percent": 19, "width_of_hyperbolic_range_eV": 0.63, "absorption_of_a_small_sphere_in_water_um2_per_um3": {"400 to 700 nm": 6.1, "700 to 1350 nm": 3.6}, "mean_interband_ε2_from_800_to_2500_nm": 20}, "structure": {"cell": {"a": 7.986, "b": 2.946, "c": 10.445, "beta": 100.4}, "sites": [["Al", "2a", 0, 0, 0], ["Al", "2a", 0.1269, 0, 0.6669], ["Al", "2a", 0.2875, 0, 0.3331], ["Ge", "2a", 0.4274, 0, 0.7854], ["Ge", "2a", 0.5875, 0, 0.452], ["Ge", "2a", 0.7556, 0, 0.1187]], "relaxed_in": "r²SCAN", "starting_structure": "a calculated one from the Alexandria database"}, "ground_state": {"method": "r²SCAN", "program": "dft", "energy_above_hull_meV_per_atom": 106, "magnetic_order": "none"}, "notes_on_the_results": {"notes": ["A reflectance is a flat surface's at normal incidence, and the colour is that of its mirror reflection in daylight. They and ε are means over polarisations. The film is free-standing, and the sunlight is AM1.5G. The sphere is far smaller than the wavelength, and a value for a range is a mean over photon energy.", "The crystal is so anisotropic that the film is calculated from the whole tensor of ε, and not from its mean. The film's value is the daylight that passes through flat grains which are much wider than the wavelength, averaged over all their orientations, for unpolarised light that falls face on. A single crystal 10 nm thick would pass 16 to 27%, depending on its orientation. A film whose grains are far smaller than its thickness would pass 19%, by Bruggeman's effective medium. We haven't tested either model of the grains against a measured film, and grains of a size between them can give a value outside both.", "The free electrons' plasma energy is 6.15 eV (9.9 along b, 3.2 at 3° from c and 2.2 nearly perpendicular to the bc plane). The plasmon is given for light polarised in the direction in which the crystal conducts best. With the transitions between bands, the lowest plasmon lies at 15.45 eV, where that polarisation's ε₁ rises through zero and ε₂, with the free electrons' part, is 0.10.", "Up to 8 eV, the mean ε₂ of the transitions between bands has local peaks of 30 at 0.5 eV, 20 at 2.0 eV and 39 at 3.3 eV. For light polarised in the direction in which the crystal conducts best, the ε₂ of the transitions between bands is already over 1 at 0.3 eV, the lowest energy that is looked at, so no onset is given. A clear window, in which it stays under 1 just above the plasmon, is looked for only where the plasmon lies under 5 eV.", "At 633 nm, by axis, ε is −24 + 35i along b, 16 + 15i at 24° from c and 17 + 13i at 35° from a. Depending on the polarisation, the reflectance runs from 43 to 76%, a contrast of 32 points by the unrounded values.", "Between 0.5 and 5 eV, a small sphere of it in water absorbs with its most prominent peak at 1.17 eV, where its cross-section for each volume is 4.2 μm² per μm³ and ε is 1.9 + 12i for the polarisation that absorbs most. By 5 eV that cross-section has risen further, to 40. The sphere's plasmon needs ε₁ near −3.5 and a small ε₂.", "From 0.96 eV to 1.59 eV the crystal is hyperbolic: ε₁ is negative for one polarisation and positive for another, and in both larger in size than ε₂. The loss matters least at 1.10 eV, where ε is −60 + 37i along b and 12 + 7.1i nearly perpendicular to the bc plane. Its lower end is set by the positive ε₁, and just beyond it ε is 9.6 + 9.8i nearly perpendicular to the bc plane. Its upper end is set by the negative ε₁, and just beyond it ε is −26 + 26i along b. The next widest such range is from 2.30 to 2.83 eV."]}, "run_times": {"this_property": ["r²SCAN single point with independent-particle optics (6 atoms, 540 k-points, 63 bands, k·p interpolation between the k-points): 1.7 min on 4 vCPUs (Intel Xeon)."]}}